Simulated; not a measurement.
{"material": "Ba₀.₅Ca₀.₅TiO₃/SrSn₀.₅Ge₀.₅O₃ on Ba₀.₅Ca₀.₅TiO₃(001)", "family": "junctions of perovskite oxides", "design": {"substrate": "Ba0.5Ca0.5TiO3", "face": "001", "first": "Ba0.5Ca0.5TiO3", "second": "SrSn0.5Ge0.5O3"}, "junction": "Ba₀.₅Ca₀.₅TiO₃/SrSn₀.₅Ge₀.₅O₃ on Ba₀.₅Ca₀.₅TiO₃(001)", "structure": "perovskite", "substrate": "Ba₀.₅Ca₀.₅TiO₃", "face": "(001)", "method": {"program": "dft", "version": "0.2.0 for most permittivities and relaxations of superlattices", "settings": "PAW at 520 eV. Each layer is relaxed in r²SCAN as a strained bulk crystal. Its band edges are those of a dielectric-dependent hybrid, which is PBE0 with its share of exact exchange set once to the inverse of the layer's electronic permittivity in r²SCAN. r²SCAN adds the shifts from a finer k-mesh and from spin–orbit coupling. The potentials at the atoms of an r²SCAN superlattice line up the two layers, whose middles are held while the interfaces relax, and the barriers are the mean of its two interfaces'."}, "check_against_measurements": {"summary": "The barrier for holes was compared with five measured junctions (Schafranek et al., 2011; Treske et al., 2015; Baniecki et al., 2017; Kim et al., 2019; Hoffmann et al., 2026), which are too few for a verdict. Two of the five are photoemission values that their authors think 0.3 and 0.4 eV too small, and two more junctions were left out since laboratories disagree. Its mean error was 0.58 eV in a value, more than the measured values' mean size of 0.34 eV, and 0.43 eV in a change between two junctions, which beats predicting no change (0.73 eV) only through one of the five. Two barriers calculated as 1.1 eV were measured as 0.16 and 0.30 eV, and one calculated as −0.54 eV as 0.15 eV. HSE06, which hadn't been chosen beforehand, did better on the same five, with 0.37 eV in a value and 0.16 eV in a change. The barrier for electrons did worse than predicting no change, with a mean error of 1.2 eV on six junctions, whose values were derived from valence offsets and gaps, or from tunnelling fits that their authors call underestimates (Kim et al., 2017 and 2019; Cho et al., 2021). Alloys and the gaps are unchecked.", "properties": {"barrier for holes": {"bar": "missed, with too few cases, an error in a change of 0.43 eV, against a bar of 0.35 and 0.73 for predicting no change, and an error in a value of 0.58 eV, against a bar of 0.17", "least_change_taken_as_resolved": "0.75 eV"}}, "failed": {"barrier for electrons": "an error in a change of 0.83 eV, against a bar of 0.13 and 0.27 for predicting no change"}}, "warnings": "An alloy is one small ordered cell, the interfaces are undoped, and the atoms don't vibrate. Whether a layer could be grown, or would relax its strain, separate or take another structure, is untested. Each bulk layer keeps a centre of inversion, so a ferroelectric is calculated unpolarised. The superlattice's free planes can polarise. In five junctions with a titanate, barring their moves in the plane changed the r²SCAN line-up by up to 0.05 eV. Relaxed in the DFT code's r²SCAN, eleven alloys' lattice constants lay from 0.1% below to 0.8% above the interpolated ones, so an alloy's strains can be out by that much. Two B cations in equal amounts are in rock-salt order, whose gap may be far from a random alloy's. The layers share an AO plane at one interface and a BO₂ plane at the other, and the barriers are the mean of the two. Those planes leave no charge even where the cations' valences differ, so any electron gas is left out.", "definitions": "The barrier for electrons is the second layer's conduction edge less the first's, and that for holes is the first's valence edge less the second's. Of the four methods, the last is the result, and the only one that the check against measurements speaks of. The substrate only sets the lattice in the plane. Strain is positive under tension, against a lattice that in an alloy is interpolated linearly between calculated ones.", "barriers_from_the_first_layer_into_the_second_eV": {"r²SCAN": {"electrons": -0.277, "holes": 0.041}, "HSE06": {"electrons": -0.525, "holes": 0.182}, "dielectric-dependent hybrid": {"electrons": -0.304, "holes": 0.609}, "that hybrid with spin–orbit coupling": {"electrons": -0.295, "holes": 0.609}}, "calculated_alignment": "staggered (type II)", "layers": [{"material": "Ba₀.₅Ca₀.₅TiO₃", "is_an_ordered_model_of_an_alloy": true, "strains_along_the_cell_vectors_in_the_plane_percent": [0.0, 0.0], "principal_strains_in_the_plane_percent": [0.0, 0.0], "strain_along_the_growth_percent": 0.47, "mean_bonds_A": {"Ti–O": 1.962}, "mean_B_O_B_angles_degrees": {"in the plane": 174.0, "across the plane": 169.6}, "electronic_permittivity_r2scan": 5.84, "share_of_exact_exchange": 0.171, "orbitals_of_the_edges_r2scan": {"valence": {"O 2p": 0.991, "Ti 3d": 0.006}, "conduction": {"O 2p": 0.01, "Ti 3d": 0.99}}, "gap_eV": {"r²SCAN": 2.302, "HSE06": 3.372, "dielectric-dependent hybrid": 3.396, "that hybrid with spin–orbit coupling": 3.39}, "structure_before_relaxing_A": {"symbols": ["O", "O", "O", "O", "O", "O", "O", "O", "O", "O", "O", "O", "Ti", "Ti", "Ti", "Ti", "Ba", "Ca", "Ba", "Ca"], "cell": [[5.525, 0.0, 0.0], [0.0, 5.525, 0.0], [0.0, 0.0, 7.813]], "positions": [[1.243125, 1.519375, -0.195338], [4.005625, 1.243125, 0.195338], [1.519375, 4.281875, -0.195338], [4.281875, 4.005625, 0.195338], [0.276231, 0.0, 1.95325], [2.486269, 2.7625, 1.95325], [1.243125, 1.519375, 4.101838], [4.005625, 1.243125, 3.711162], [1.519375, 4.281875, 4.101838], [4.281875, 4.005625, 3.711162], [-0.276231, 0.0, 5.85975], [3.038731, 2.7625, 5.85975], [0.0, 0.0, 0.0], [2.7625, 2.7625, 0.0], [0.0, 0.0, 3.9065], [2.7625, 2.7625, 3.9065], [2.7625, 0.0, 1.95325], [0.0, 2.7625, 1.95325], [2.7625, 0.0, 5.85975], [0.0, 2.7625, 5.85975]]}, "structure_after_relaxing_A": {"symbols": ["O", "O", "O", "O", "O", "O", "O", "O", "O", "O", "O", "O", "Ti", "Ti", "Ti", "Ti", "Ba", "Ca", "Ba", "Ca"], "cell": [[5.525, 0.0, 0.0], [0.0, 5.525, 0.0], [0.0, 0.0, 7.849369]], "positions": [[1.301945, 1.460567, 7.69142], [4.134883, 1.372382, 0.0003], [1.390117, 4.152618, 7.849069], [4.223055, 4.064433, 0.157949], [0.080583, 0.15938, 1.962342], [2.602591, 2.682211, 1.962342], [1.301945, 1.460567, 4.082634], [4.134883, 1.372382, 3.924385], [1.390117, 4.152618, 3.924985], [4.223055, 4.064433, 3.766736], [5.444417, -0.15938, 5.887027], [2.922409, 2.842789, 5.887027], [0.0, -0.0, 0.0], [2.7625, 2.7625, 0.0], [0.0, -0.0, 3.924685], [2.7625, 2.7625, 3.924685], [2.776122, -0.01368, 1.962342], [0.046719, 2.715646, 1.962342], [2.748878, 0.01368, 5.887027], [-0.046719, 2.809354, 5.887027]]}}, {"material": "SrSn₀.₅Ge₀.₅O₃", "is_an_ordered_model_of_an_alloy": true, "strains_along_the_cell_vectors_in_the_plane_percent": [-0.47, -0.47], "principal_strains_in_the_plane_percent": [-0.47, -0.47], "strain_along_the_growth_percent": 0.86, "mean_bonds_A": {"Sn–O": 2.047, "Ge–O": 1.902}, "mean_B_O_B_angles_degrees": {"in the plane": 164.8, "across the plane": 173.7}, "electronic_permittivity_r2scan": 4.08, "share_of_exact_exchange": 0.245, "orbitals_of_the_edges_r2scan": {"valence": {"O 2p": 1.0}, "conduction": {"O 2s": 0.227, "O 2p": 0.165, "Sn 5s": 0.326, "Ge 4s": 0.252, "Sr 5s": 0.025}}, "gap_eV": {"r²SCAN": 2.066, "HSE06": 3.029, "dielectric-dependent hybrid": 3.7, "that hybrid with spin–orbit coupling": 3.703}, "structure_before_relaxing_A": {"symbols": ["O", "O", "O", "O", "O", "O", "O", "O", "O", "O", "O", "O", "Sn", "Ge", "Ge", "Sn", "Sr", "Sr", "Sr", "Sr"], "cell": [[5.525, 0.0, 0.0], [0.0, 5.525, 0.0], [0.0, 0.0, 7.872144]], "positions": [[1.243125, 1.519375, -0.196811], [4.005625, 1.243125, 0.196811], [1.519375, 4.281875, -0.196811], [4.281875, 4.005625, 0.196811], [0.276239, 0.0, 1.968036], [2.486261, 2.7625, 1.968036], [1.519375, 1.243125, 4.132883], [4.281875, 1.519375, 3.739261], [1.243125, 4.005625, 4.132883], [4.005625, 4.281875, 3.739261], [-0.276239, 0.0, 5.904108], [3.038739, 2.7625, 5.904108], [0.0, 0.0, 0.0], [2.7625, 2.7625, 0.0], [0.0, 0.0, 3.936072], [2.7625, 2.7625, 3.936072], [2.7625, 0.0, 1.968036], [0.0, 2.7625, 1.968036], [2.7625, 0.0, 5.904108], [0.0, 2.7625, 5.904108]]}, "structure_after_relaxing_A": {"symbols": ["O", "O", "O", "O", "O", "O", "O", "O", "O", "O", "O", "O", "Sn", "Ge", "Ge", "Sn", "Sr", "Sr", "Sr", "Sr"], "cell": [[5.525, 0.0, 0.0], [0.0, 5.525, 0.0], [0.006378, -0.040106, 7.917821]], "positions": [[1.264741, 1.570094, 7.845311], [3.914331, 1.257092, 0.071639], [1.617047, 4.227802, 7.846182], [4.266637, 3.9148, 0.072509], [0.110211, -0.016995, 2.050175], [2.655478, 2.759442, 1.908735], [1.507326, 1.132247, 4.03142], [4.376358, 1.485355, 3.887272], [1.15502, 3.999539, 4.030549], [4.024052, 4.352647, 3.886401], [5.421166, -0.023111, 5.867645], [2.8759, 2.725452, 6.009086], [-0.0, 0.0, -0.0], [2.7625, 2.7625, 0.0], [0.003189, -0.020053, 3.95891], [2.765689, 2.742447, 3.95891], [2.758129, -0.014185, 1.979211], [0.00756, 2.756632, 1.979699], [2.773249, -0.025921, 5.93861], [-0.001182, 2.728262, 5.938121]]}}], "superlattice": {"thicknesses_A": {"Ba₀.₅Ca₀.₅TiO₃": 21.6, "SrSn₀.₅Ge₀.₅O₃": 25.7}, "atoms_held": [1, 3, 6, 8, 11, 14, 17, 20, 23, 26, 29, 31, 34, 36, 39, 42, 45, 48, 51, 53, 56, 59, 63, 66, 70, 73, 76, 79, 82, 85, 89, 92, 95, 98, 102, 105, 108, 111, 115, 118], "structure_before_relaxing_A": {"symbols": ["O", "O", "O", "O", "O", "O", "O", "O", "O", "O", "O", "O", "O", "O", "O", "O", "O", "O", "O", "O", "O", "O", "O", "O", "O", "O", "O", "O", "O", "O", "O", "O", "O", "Ti", "Ti", "Ti", "Ti", "Ti", "Ti", "Ti", "Ti", "Ti", "Ti", "Ti", "Ba", "Ba", "Ba", "Ca", "Ca", "Ca", "Ba", "Ba", "Ca", "Ca", "Ca", "O", "O", "O", "O", "O", "O", "O", "O", "O", "O", "O", "O", "O", "O", "O", "O", "O", "O", "O", "O", "O", "O", "O", "O", "O", "O", "O", "O", "O", "O", "O", "O", "O", "O", "O", "O", "O", "O", "O", "Sn", "Sn", "Sn", "Ge", "Ge", "Ge", "Ge", "Ge", "Ge", "Ge", "Sn", "Sn", "Sn", "Sr", "Sr", "Sr", "Sr", "Sr", "Sr", "Sr", "Sr", "Sr", "Sr", "Sr", "Sr", "Sr"], "cell": [[5.525, 0.0, 0.0], [0.0, 5.525, 0.0], [0.020728, -0.130344, 47.318683]], "positions": [[1.322674, 1.330222, 47.160734], [1.301945, 1.460567, 7.69142], [1.301945, 1.460567, 15.540789], [4.134883, 1.372382, 7.849669], [4.134883, 1.372382, 15.699038], [1.410846, 4.022274, 47.318383], [1.390117, 4.152618, 7.849069], [1.390117, 4.152618, 15.698438], [4.223055, 4.064433, 8.007318], [4.223055, 4.064433, 15.856687], [0.080583, 0.15938, 1.962342], [0.080583, 0.15938, 9.811711], [0.080583, 0.15938, 17.66108], [2.602591, 2.682211, 1.962342], [2.602591, 2.682211, 9.811711], [2.602591, 2.682211, 17.66108], [1.301945, 1.460567, 4.082634], [1.301945, 1.460567, 11.932003], [1.301945, 1.460567, 19.781372], [4.134883, 1.372382, 3.924385], [4.134883, 1.372382, 11.773754], [4.134883, 1.372382, 19.623123], [1.390117, 4.152618, 3.924985], [1.390117, 4.152618, 11.774354], [1.390117, 4.152618, 19.623723], [4.223055, 4.064433, 3.766736], [4.223055, 4.064433, 11.616105], [4.223055, 4.064433, 19.465474], [5.444417, 5.36562, 5.887027], [5.444417, 5.36562, 13.736396], [2.922409, 2.842789, 5.887027], [2.922409, 2.842789, 13.736396], [2.922409, 2.842789, 21.585765], [0.0, 0.0, -0.0], [5.525, 0.0, 7.849369], [5.525, 0.0, 15.698738], [2.7625, 2.7625, 7.849369], [2.7625, 2.7625, 15.698738], [5.525, 0.0, 3.924685], [5.525, 0.0, 11.774054], [5.525, 0.0, 19.623423], [2.7625, 2.7625, 3.924685], [2.7625, 2.7625, 11.774054], [2.7625, 2.7625, 19.623423], [2.776122, 5.51132, 1.962342], [2.776122, -0.01368, 9.811711], [2.776122, -0.01368, 17.66108], [0.046719, 2.715646, 1.962342], [0.046719, 2.715646, 9.811711], [0.046719, 2.715646, 17.66108], [2.748878, 0.01368, 5.887027], [2.748878, 0.01368, 13.736396], [5.478281, 2.809354, 5.887027], [5.478281, 2.809354, 13.736396], [5.478281, 2.809354, 21.585765], [1.259958, 1.600174, 23.49271], [1.266336, 1.560068, 31.410531], [1.272714, 1.519962, 39.328352], [3.915926, 1.247066, 23.636859], [3.922304, 1.20696, 31.55468], [3.928682, 1.166854, 39.472501], [3.914331, 1.257092, 0.071639], [1.612264, 4.257882, 23.493581], [1.618642, 4.217776, 31.411402], [1.62502, 4.17767, 39.329223], [4.268232, 3.904774, 23.637729], [4.27461, 3.864668, 31.55555], [4.280988, 3.824562, 39.473371], [4.266637, 3.9148, 0.072509], [0.111806, -0.027021, 25.615395], [0.118184, -0.067127, 33.533216], [0.124562, -0.107233, 41.451037], [2.657073, 2.749416, 25.473955], [2.663451, 2.70931, 33.391776], [2.669829, 2.669204, 41.309597], [1.508921, 1.12222, 27.59664], [1.515299, 1.082114, 35.514461], [1.521677, 1.042009, 43.432282], [4.377953, 1.475328, 27.452492], [4.384331, 1.435222, 35.370313], [4.390709, 1.395117, 43.288134], [1.156615, 3.989513, 27.595769], [1.162993, 3.949407, 35.51359], [1.169371, 3.909301, 43.431411], [4.025647, 4.342621, 27.451621], [4.032025, 4.302515, 35.369442], [4.038403, 4.262409, 43.287263], [5.416383, 0.006969, 21.515044], [5.422761, -0.033137, 29.432865], [5.429139, -0.073244, 37.350686], [5.435517, -0.11335, 45.268507], [2.877495, 2.715426, 29.574306], [2.883873, 2.67532, 37.492127], [2.890251, 2.635214, 45.409948], [5.526595, -0.010026, 23.56522], [5.532973, -0.050132, 31.483041], [5.539351, -0.090238, 39.400862], [2.764095, 2.752474, 23.56522], [2.770473, 2.712368, 31.483041], [2.776851, 2.672262, 39.400862], [2.7625, 2.7625, 0.0], [5.529784, -0.03008, 27.52413], [5.536162, -0.070186, 35.441951], [5.54254, -0.110292, 43.359772], [2.767284, 2.73242, 27.52413], [2.773662, 2.692314, 35.441951], [2.78004, 2.652208, 43.359772], [2.759724, -0.024212, 25.544431], [2.766102, -0.064318, 33.462252], [2.77248, -0.104424, 41.380073], [5.534155, 2.746606, 25.544919], [0.015533, 2.7065, 33.46274], [0.021911, 2.666394, 41.380561], [2.768466, 0.004159, 21.586009], [2.774844, -0.035948, 29.50383], [2.781222, -0.076054, 37.421651], [2.7876, -0.11616, 45.339472], [5.525413, 2.718236, 29.503341], [5.531791, 2.67813, 37.421162], [5.538169, 2.638024, 45.338983]]}, "structure_after_relaxing_A": {"symbols": ["O", "O", "O", "O", "O", "O", "O", "O", "O", "O", "O", "O", "O", "O", "O", "O", "O", "O", "O", "O", "O", "O", "O", "O", "O", "O", "O", "O", "O", "O", "O", "O", "O", "Ti", "Ti", "Ti", "Ti", "Ti", "Ti", "Ti", "Ti", "Ti", "Ti", "Ti", "Ba", "Ba", "Ba", "Ca", "Ca", "Ca", "Ba", "Ba", "Ca", "Ca", "Ca", "O", "O", "O", "O", "O", "O", "O", "O", "O", "O", "O", "O", "O", "O", "O", "O", "O", "O", "O", "O", "O", "O", "O", "O", "O", "O", "O", "O", "O", "O", "O", "O", "O", "O", "O", "O", "O", "O", "O", "Sn", "Sn", "Sn", "Ge", "Ge", "Ge", "Ge", "Ge", "Ge", "Ge", "Sn", "Sn", "Sn", "Sr", "Sr", "Sr", "Sr", "Sr", "Sr", "Sr", "Sr", "Sr", "Sr", "Sr", "Sr", "Sr"], "cell": [[5.525, 0.0, 0.0], [0.0, 5.525, 0.0], [0.020728, -0.130344, 47.318683]], "positions": [[1.396625, 1.290408, 47.23333], [1.301945, 1.460567, 7.69142], [1.305461, 1.415108, 15.55013], [4.134883, 1.372382, 7.849669], [4.137342, 1.355813, 15.713829], [1.424026, 3.991774, 47.267263], [1.390117, 4.152618, 7.849069], [1.356371, 4.101734, 15.697309], [4.223055, 4.064433, 8.007318], [4.194521, 4.050115, 15.866735], [0.059647, -0.010446, 1.937847], [0.080583, 0.15938, 9.811711], [0.088663, 0.075773, 17.679917], [2.624321, 2.730498, 1.897106], [2.602591, 2.682211, 9.811711], [2.559067, 2.679902, 17.677704], [1.327296, 1.397573, 4.014148], [1.301945, 1.460567, 11.932003], [1.264811, 1.454133, 19.850484], [4.146144, 1.346116, 3.893614], [4.134883, 1.372382, 11.773754], [4.053773, 1.243012, 19.674325], [1.371257, 4.085257, 3.925541], [1.390117, 4.152618, 11.774354], [1.484998, 4.181785, 19.715862], [4.205772, 4.03767, 3.787335], [4.223055, 4.064433, 11.616105], [4.303567, 3.927526, 19.429126], [5.45216, 5.357916, 5.876478], [5.444417, 5.36562, 13.736396], [2.908508, 2.82433, 5.868475], [2.922409, 2.842789, 13.736396], [2.993391, 2.851029, 21.623502], [0.008411, 0.044871, -0.034655], [5.525, 0.0, 7.849369], [5.535095, 0.069677, 15.696265], [2.7625, 2.7625, 7.849369], [2.777023, 2.813892, 15.727974], [5.529099, 0.080591, 3.903393], [5.525, 0.0, 11.774054], [5.521387, 0.090698, 19.643563], [2.779472, 2.826548, 3.900367], [2.7625, 2.7625, 11.774054], [2.793639, 2.835636, 19.685338], [2.773766, 5.541215, 1.929721], [2.776122, -0.01368, 9.811711], [2.781079, 0.00996, 17.683629], [0.068531, 2.930541, 1.926761], [0.046719, 2.715646, 9.811711], [0.09708, 2.889505, 17.612808], [2.75201, 0.025008, 5.876529], [2.748878, 0.01368, 13.736396], [5.495972, 2.873745, 5.87011], [5.478281, 2.809354, 13.736396], [5.495513, 2.885803, 21.501537], [1.211534, 1.648649, 23.264177], [1.266336, 1.560068, 31.410531], [1.263737, 1.528294, 39.34284], [3.877275, 1.233334, 23.603661], [3.922304, 1.20696, 31.55468], [3.916627, 1.15325, 39.476289], [4.12641, 1.394196, 0.012608], [1.625073, 4.278026, 23.506275], [1.618642, 4.217776, 31.411402], [1.635559, 4.183449, 39.350131], [4.268689, 3.895475, 23.725752], [4.27461, 3.864668, 31.55555], [4.291593, 3.810324, 39.484491], [4.177462, 4.06249, 0.074246], [0.154266, 0.057494, 25.596993], [0.118184, -0.067127, 33.533216], [0.108299, -0.096367, 41.475611], [2.587272, 2.653188, 25.450297], [2.663451, 2.70931, 33.391776], [2.684423, 2.657204, 41.333541], [1.503155, 1.12379, 27.646718], [1.515299, 1.082114, 35.514461], [1.531358, 1.027219, 43.471511], [4.37196, 1.46382, 27.456081], [4.384331, 1.435222, 35.370313], [4.398012, 1.395277, 43.355444], [1.166848, 3.998008, 27.562963], [1.162993, 3.949407, 35.51359], [1.162599, 3.900228, 43.449924], [4.045671, 4.321559, 27.384087], [4.032025, 4.302515, 35.369442], [4.033076, 4.265919, 43.332772], [5.354656, -0.233369, 21.549809], [5.405133, -0.069515, 29.426639], [5.429139, -0.073244, 37.350686], [5.467889, -0.136306, 45.330414], [2.883958, 2.736117, 29.564669], [2.883873, 2.67532, 37.492127], [2.865385, 2.661589, 45.43894], [5.513406, -7.4e-05, 23.555887], [5.532973, -0.050132, 31.483041], [5.538799, -0.092334, 39.414692], [2.765346, 2.770594, 23.528809], [2.770473, 2.712368, 31.483041], [2.778518, 2.668326, 39.411927], [2.769977, 2.777046, 0.011052], [5.537015, -0.026116, 27.515586], [5.536162, -0.070186, 35.441951], [5.543504, -0.114274, 43.402562], [2.764865, 2.722999, 27.506059], [2.773662, 2.692314, 35.441951], [2.779604, 2.646838, 43.388952], [2.765884, -0.03292, 25.53733], [2.766102, -0.064318, 33.462252], [2.772138, -0.109767, 41.407551], [5.536723, 2.739646, 25.526688], [0.015533, 2.7065, 33.46274], [0.019751, 2.659535, 41.411941], [2.725162, 0.074709, 21.599315], [2.784071, -0.046945, 29.502158], [2.781222, -0.076054, 37.421651], [2.788645, -0.134291, 45.396056], [5.530678, 2.720236, 29.492626], [5.531791, 2.67813, 37.421162], [5.543093, 2.648579, 45.420294]]}}, "run_times": ["r²SCAN relaxation of a strained layer in the DFT code, 4 runs (20 atoms): 28 to 131 s each on 16 vCPUs (AMD EPYC, Intel Xeon).", "r²SCAN bands and permittivity of a strained layer in the DFT code, 2 runs (20 atoms): 78 to 98 s each on 16 vCPUs (AMD EPYC).", "r²SCAN, HSE06, dielectric-dependent hybrid and spin–orbit levels of a strained layer in the DFT code, 2 runs (20 atoms): 219 to 289 s each on 16 vCPUs (AMD EPYC, Intel Xeon).", "r²SCAN relaxation of the superlattice (120 atoms): 287 s on 16 vCPUs (AMD EPYC)."]}